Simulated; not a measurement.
{"formula": "NaCrTiS4", "space_group": "Cm", "property": "refractive index and optical absorption", "method": {"name": "r²SCAN by independent particles, moved to HSE06's gap, without excitons, local fields, phonons or spin–orbit coupling", "program": "dft", "known_error": "We have no test on magnets, and in our tests on 54 other crystals with direct gaps over 1.2 eV, it missed the refractive index measured below the gap by 3% on average."}, "notes": ["In a magnet one shift for all transitions is crude, and those within an ion's own shell, which colour many such crystals, are missing.", "HSE06 can open a false gap in a magnetic chalcogenide, pnictide or intermetallic compound of V, Cr, Fe, Co or Ni that is really a metal, or make a real gap far too wide: in one of our tests three times the measured one.", "The onsets share the error of HSE06's gap. In our tests on 44 magnetic insulators of 3d metals, HSE06 missed the measured gap, mostly an edge of absorption, by 0.7 eV on average, and was usually too wide.", "The remaining notes are on the crystal's structure and ground state.", "r²SCAN can choose the wrong magnetic order, or give one to a crystal that really has none."], "caution": "The crystal's structure or ground state is in some doubt; see the notes after the results.", "structure": {"cell": {"a": 13.857, "b": 3.499, "c": 5.927, "beta": 97}, "sites": [["Na", "2a", 0, 0, 0], ["Cr", "2a", 0.2509, 0, 0.1139], ["Ti", "2a", 0.7503, 0, 0.5927], ["S", "2a", 0.1482, 0, 0.4147], ["S", "2a", 0.3489, 0, 0.8051], ["S", "2a", 0.6542, 0, 0.9195], ["S", "2a", 0.8519, 0, 0.3023]], "relaxed_in": "r²SCAN", "starting_structure": "a calculated one, made by putting other elements into a structure from the Materials Project or the Crystallography Open Database and relaxing it with the learned potential PET-OMat"}, "values": {"refractive_index_at_long_wavelengths": 2.96, "electronic_permittivity": 8.76, "refractive_index_at_589_nm": 2.95, "refractive_index_at_589_nm_by_polarisation": {"along b": 2.24, "nearly perpendicular to the bc plane": 2.77, "at 3° from c": 3.75}, "birefringence_at_long_wavelengths": 0.771, "birefringence_at_589_nm": 1.517, "abbe_number": null, "onset_of_direct_absorption_at_1_per_μm_eV": 1.21, "onset_above_band_gap_eV": 0.05, "onset_of_direct_absorption_at_10_per_μm_eV": 1.37, "direct_absorption_at_589_nm_per_μm": 19, "efficiency_of_an_ideal_solar_cell_0.5_μm_thick_by_direct_absorption_percent": 31.4}, "ground_state": {"method": "r²SCAN", "program": "dft", "energy_above_hull_meV_per_atom": 0, "magnetic_order": "antiferromagnetic"}, "notes_on_the_results": {"notes": ["Every transition is moved up by 0.53 eV, which makes the least direct gap 1.16 eV, as in HSE06. That is also its band gap, to within 0.02 eV.", "The transition across r²SCAN's least direct gap is weak: its Kane energy 2|p|²/m is 0.05 eV, as a mean over polarisations. The first transition at that point whose mean Kane energy is 1 eV or more lies 0.63 eV higher.", "Some polarisation reaches 1 per μm at 1.17 eV, and at 1.85 eV all of them do, a spread of 0.68 eV. The first polarisation lies along c and the last nearly perpendicular to the bc plane, 90° apart.", "Up to 8 eV, the mean ε₂, smoothed by 0.1 eV, has peaks of 3.5 at 1.4 eV, 6.4 at 1.9 eV and 9.1 at 4.6 eV.", "Light of 589 nm lies above the direct gap, so the index there is the real part of a complex one, which we haven't tested and which can change fast with the wavelength. The mean index doesn't rise from 656 nm to 486, where it is 3.26 and 2.70, so it has no Abbe number.", "Sunlight (AM1.5G) offers 42.3 mA/cm² above the band gap of 1.15 eV, of which a film 500 nm thick on a mirror, with no reflection at its front, absorbs 39.7. With only the radiative loss of a perfect absorber with that gap, a film's efficiency would be 31.4%.", "The remaining notes are on the crystal's structure and ground state.", "Without a U, the gap in r²SCAN of a compound with moments on an open d shell can be several times too narrow."]}, "run_times": {"this_property": ["HSE06 single point with band energies (14 atoms, 24 k-points, bands at 3 k-points, spin-polarised): 78 s on 16 vCPUs (Intel Xeon).", "r²SCAN single point with independent-particle optics (14 atoms, 192 k-points, 134 bands, k·p interpolation between the k-points, spin-polarised): 2.4 min on 16 vCPUs (Intel Xeon).", "r²SCAN single point with independent-particle optics (14 atoms, 192 k-points, 1 k-point for the optics, 41 empty bands, spin-polarised): 48 s on 16 vCPUs (Intel Xeon).", "Together these used 72 vCPU-minutes."]}}